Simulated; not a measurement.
{"formula": "Ce2ICl5", "space_group": "Pm", "property": "band gap", "method": {"name": "HSE06, without phonons or spin–orbit coupling", "program": "dft", "known_error": "We have no test on such magnets, and in our tests on 44 magnetic insulators of 3d metals HSE06 missed the measured gap by 0.7 eV on average."}, "notes": ["The least direct gap is taken within one spin.", "Spin–orbit coupling, which is left out, may narrow this gap.", "In our tests on 207 iodides, it took 0.2 eV off the gap in the median, and up to 0.5.", "Coordinates of k are in the reciprocal axes of the conventional cell.", "The remaining notes are on the crystal's structure and ground state.", "r²SCAN+U can choose the wrong magnetic order, or give one to a crystal that really has none."], "caution": "The crystal's structure or ground state is in some doubt; see the notes after the results.", "values": {"band_gap_eV": 4.22, "gap_type": "indirect", "valence_top_at": "Γ", "conduction_bottom_at": "zone-boundary point k = (0, 0.5, 0)", "least_direct_gap_eV": 4.28, "least_direct_gap_at": "Γ", "band_gap_with_spin_orbit_eV": null, "sizes_of_the_largest_moments_within_atomic_spheres_μB": {"Ce": 0.99}}, "structure": {"cell": {"a": 7.48, "b": 4.328, "c": 7.842, "beta": 116.12}, "sites": [["Ce", "1a", 0, 0, 0], ["Ce", "1b", 0.3469, 0.5, 0.6708], ["I", "1a", 0.4255, 0, 0.4001], ["Cl", "1a", 0.0754, 0, 0.6344], ["Cl", "1a", 0.5768, 0, 0.931], ["Cl", "1b", 0.2642, 0.5, -0.0006], ["Cl", "1b", 0.7786, 0.5, 0.75], ["Cl", "1b", 0.9798, 0.5, 0.2431]], "relaxed_in": "r²SCAN+U (U = 1 eV on Ce)", "starting_structure": "a calculated one from the Open Quantum Materials Database"}, "ground_state": {"method": "r²SCAN+U", "program": "dft", "energy_above_hull_meV_per_atom": 21, "band_gap_eV": 1.88, "band_gap_with_spin_orbit_eV": 1.79, "magnetic_order": "ferromagnetic", "kind_of_order_is_decided_in_this_method": false}, "notes_on_the_results": {"notes": ["Both edges belong to the majority spin.", "HSE06 with spin–orbit coupling isn't set up here for magnets. The change that the coupling makes in r²SCAN+U would leave a gap of 4.13 eV, but what it does to this partly filled shell there needn't hold in HSE06.", "The remaining notes are on the crystal's structure and ground state.", "The magnetic order is undecided, since the lowest states are too close to rank with confidence."]}, "run_times": {"this_property": ["HSE06 single point with band energies (8 atoms, 45 k-points, bands at 10 k-points, spin-polarised): 18 min on 16 vCPUs (Intel Xeon)."]}}